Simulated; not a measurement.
{"formula": "TmCo2B2C", "space_group": "I4/mmm", "property": "electric field gradients and quadrupole couplings", "method": {"name": "r²SCAN", "program": "our DFT code", "known_error": "In our tests on 74 crystals, none a known magnet or with a U, 83 quadrupole couplings lay typically 10% from the measured ones, but small ones can be far off, and in four salts with nearly degenerate d orbitals Fe's Mössbauer splittings were mostly 1.6 to 3 times too large."}, "notes": ["The gradients are for atoms at rest. Vzz is the tensor's principal value of largest size. A coupling is the size of eQVzz/h, for the isotope's tabulated quadrupole moment Q (Stone, IAEA, INDC(NDS)-0833, 2021).", "The gradients are those of the magnetic state, whose order, uneven filling of the orbitals or slight distortion can give a site a gradient or an asymmetry that the structure's symmetry forbids. Where it makes a site's atoms differ, the largest is given. An NQR line leaves out the hyperfine field of that order, which would split it.", "In our tests on five metals of lanthanides with 4f in the core, each relaxed in both codes, our DFT code's and VASP's gradients at atoms other than the lanthanide and Pt differed by up to a quarter, and small ones and their asymmetries by more.", "Any hyperfine field from the 4f moments of Tm is left out.", "The remaining notes are on the crystal's structure and ground state.", "Tm is calculated as trivalent, with its 4f electrons held in the core, so their moment and levels are left out. Its PAW file is pslibrary's, regenerated with an added f projector that was set by agreement with VASP.", "r²SCAN puts the magnetic metals Cr, Fe and Co too low in energy beside many of their compounds, so one that has been made can seem unstable, most of all where that element is among its competing phases.", "r²SCAN can give a metal moments that are too large, or that the real one lacks, and can choose the wrong order."], "caution": "Some of these results are doubtful; see the notes after them.", "structure": {"cell": {"a": 3.442, "c": 10.607}, "sites": [["Tm", "2a", 0, 0, 0], ["Co", "4d", 0, 0.5, 0.25], ["B", "4e", 0, 0, 0.3588], ["C", "2b", 0, 0, 0.5]], "relaxed_in": "r²SCAN", "starting_structure": "a calculated one from the Materials Project"}, "values": {"sites": {"Tm": {"Vzz_1e21_V_per_m2": null}, "Co": {"Vzz_1e21_V_per_m2": 3.79, "asymmetry": 0.0, "isotope": "59Co", "quadrupole_coupling_size_MHz": 38.5, "highest_NQR_line_MHz": 8.24}, "B": {"Vzz_1e21_V_per_m2": -1.14, "asymmetry": 0.0, "Vzz_axis": "along c (towards a neighbouring C)", "isotope": "11B", "quadrupole_coupling_size_MHz": 1.12, "highest_NQR_line_MHz": 0.559}, "C": {"Vzz_1e21_V_per_m2": -1.39, "asymmetry": 0.0}}}, "ground_state": {"method": "r²SCAN", "program": "our DFT code", "energy_above_hull_meV_per_atom": 22, "magnetic_order_without_4f_moments": "antiferromagnetic"}, "notes_on_the_results": {"notes": ["In 10²¹ V/m², Vzz comes out as +16.4 (asymmetry 0.00) at Tm. That isn't given as a value, since the 4f electrons are frozen as a round shell, which leaves out their own gradient.", "By Löwdin's projections, B's p orbital along the axis of Vzz holds 0.95 electrons, and the two across it 0.89 each on average. These counts move charge from anions to cations, so they compare only between sites with like neighbours, and to about 0.03 electron. In our tests an imbalance of under 0.2 electron followed the gradient poorly.", "At Co and C, a coarser mesh of k-points may change the gradient by up to a quarter, or by 0.04 × 10²¹ V/m² where it is small."]}, "run_times": {"this_property": ["Our DFT code, r²SCAN single point with electric field gradients, 2 runs (12 atoms, spin-polarised): 25 s (726 k-points) and 39 s (1,452 k-points) on 16 vCPUs (AMD EPYC).", "Our DFT code, r²SCAN single point (12 atoms, 726 k-points, spin-polarised): 28 s on 16 vCPUs (AMD EPYC).", "Together these used 25 vCPU-minutes."]}}